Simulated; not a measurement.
{"subject": "Diffusion of one Cu adatom on bare β-Si₃N₄(0001)", "series": ["Adatoms on bare β-Si₃N₄(0001), in which the adatom changes", "Cu adatoms on bare faces of compounds and semiconductors, in which the substrate changes"], "substrate": "The cell has H₁₈N₆₀Si₄₅ and one adatom, in 13.16 × 13.16 Å at 120°, and is 22.8 Å high. The slab was cut from the bulk crystal, with five atomic planes. Its lowest layers are held at the bulk's places, and their cut bonds are capped with H. Its top was annealed with the learned potential PET-MAD-S 1.6, and r²SCAN+rVV10 then chose among several forms. Its lattice constants are r²SCAN+rVV10's. This is the cleaved face, whose threefold Si and twofold N atoms have states in the gap. The crystal's own narrow channels run straight through the slab, to its held back. So a structure in which the slab's atoms have moved far can count some of that gain as binding. The clean slab was relaxed in each semilocal method, also from one random shake, which found nothing lower by over 0.02 eV.", "method": {"r²SCAN+rVV10": "Plane-wave PAW in the DFT code, with a cutoff of 510 eV (the middle of a smooth one), 2 × 2 k-points centred on Γ, Gaussian smearing of 0.01 eV extrapolated to zero, and a dipole correction. Spin is collinear, with a free moment. Each site and saddle is converged to 0.03 eV/Å on DFT's own forces, and each saddle's DFT curvature along its path is negative or nearly zero, unless a doubt says otherwise. Forces had an SCF tolerance of 1e-6 eV an atom, which is looser than the default. Each energy had the default, and the program's search for lower electronic states.", "rev-vdW-DF2": "Converged in the same way in the same cell, with a cutoff of 510 eV. Its points began at r²SCAN+rVV10's, and it had no search of its own for other sites or paths.", "PBEsol": "Converged in the same way in the same cell, with a cutoff of 510 eV. r²SCAN+rVV10's points didn't give its barriers, so it had a search of its own, from those paths.", "HSE06+D3(BJ)": "Single points on r²SCAN+rVV10's structures, at 510 eV, with the search for lower electronic states. D3 has its published weights, under which its coefficients can jump along a path, so the barriers are HSE06's without it. Only each route's highest saddle was repeated.", "search": "The learned potential PET-MAD-S v1.6.0 and then PET-OMat-S v1.0.0, corrected to this case's 139 r²SCAN+rVV10 points, proposed the structures. From 17 unlike places it found 5 sites and traced 13 paths between sites. Exchange with the surface's atoms isn't covered. Every energy here is DFT's, but which sites a saddle joins, and the stability of each point in other directions, rest on that corrected potential. Routes that stop at a minimum beneath the surface weren't sought.", "left_out": "The energies have no zero-point or thermal part, and no spin–orbit coupling. The cell is neutral, and the surface has no defects but those named."}, "known_errors": ["Against 87 measured barriers on flat faces, mostly of metals, r²SCAN+rVV10's median error is 26% (0.08 eV), more often too high than too low, which misses our mark of 20%. Between cases that share an adatom or a substrate and differ by over 0.1 eV, it has the right order in 169 of 186 pairs, with a mean error of 47% of the mean difference. The measurements have errors too, and those of different laboratories sometimes differ severalfold. Only 9 of them aren't on metals (Ge(001), Si(001), TiO2(110), graphene), and there the median error is 31% (0.09 eV), or 26% in PBEsol.", "Against 26 measured adsorption energies of metal atoms, nearly all on metals, r²SCAN+rVV10's median error is 26% (0.53 eV; always guessing the measured median gives 15%), and it binds too strongly in 21. That misses our mark of 10%.", "A harder search from other starts, begun on another potential, was made for 19 random cases of this sort (4 slower ones, on the less symmetric faces above all, had not ended, and may do worse). It changed 1 of 18 barriers by over 0.03 eV (+0.12 eV), and 3 more had a value in only one of the searches. Rearranged structures are only met by chance, and it met one over 0.1 eV below the usual search's lowest in 4 of those cases. In one its lowest site was 0.1 eV (3%) lower.", "Thicker or wider slabs of this sort weren't tried with an adatom."], "meanings": "An adsorption energy is from the clean slab and the free atom, and is negative where the atom binds. A barrier for hopping is the highest saddle on the lowest route that was found from the adatom's lowest site to a copy of it, less that site's energy. A structure counts as rearranged, and not as a site, if an atom of the slab has left its place, or if the adatom lies over 2 Å below where it would touch the slab from above (by covalent radii).", "energies_eV": {"barrier for hopping, in the easiest direction": {"r²SCAN+rVV10": 0.713, "rev-vdW-DF2": 0.552, "PBEsol": 0.723, "HSE06": 0.562}, "adsorption energy": {"r²SCAN+rVV10": -3.677, "rev-vdW-DF2": -3.116, "PBEsol": -3.603, "HSE06+D3(BJ)": -3.214}}, "agreement_between_methods": ["The barrier for hopping spans 0.171 eV among these 4 methods, or 27% of their mean size.", "The adsorption energy spans 0.561 eV among these 4 methods, or 16% of their mean size.", "They agree on the sign of each energy that more than one of them gives."], "rates_per_second": {"about": "At 25, 100, 250 and 400 °C, for crossing one copy of that saddle from the site that its barrier counts from, by transition-state theory with no tunnelling or recrossing. Every method takes r²SCAN+rVV10's prefactors, which treat the adatom alone, on a held slab, as a quantum harmonic oscillator. The prefactors haven't been checked against measurements, and an error of 0.1 eV in a barrier changes a rate 49-fold at 25 °C and 5.6-fold at 400 °C.", "hopping, in the easiest direction": {"prefactor": "3.1e12, 3.1e12, 3.1e12, 3.1e12 (from vibrations of 3.0, 4.6 and 7.0 THz at the site, and 5.0 and 6.3 THz across the saddle)", "r²SCAN+rVV10": "2.7e0, 7.2e2, 4.1e5, 1.4e7", "rev-vdW-DF2": "1.4e3, 1.1e5, 1.5e7, 2.2e8", "PBEsol": "1.9e0, 5.3e2, 3.3e5, 1.2e7", "HSE06": "9.8e2, 7.9e4, 1.2e7, 1.9e8", "fastest_over_slowest": "7.8e2, 2.0e2, 44, 19"}}, "routes_in_r²SCAN+rVV10": {"barrier for hopping, in the easiest direction": "Routes of this height span the whole plane. On the corrected potential one of them has 6 moves, of 2.2, 1.2, 2.5, 1.2, 2.2 and 0.7 Å, and advances by (0.0, -7.6) Å."}, "sites_and_saddles_in_r²SCAN+rVV10": {"lowest site": {"nearest_neighbours_A": "1 N at 1.97, 1 N at 2.01, 1 Si at 2.34, 1 N at 2.50, 1 Si at 2.70", "height_over_the_clean_slab's_outermost_atom_A": 0.04, "most_displaced_atom_of_the_slab": "Si, by 0.39 Å", "adatom's_Bader_charge_e": 0.6, "adatom's_Hirshfeld_moment_muB": 0.03, "cell's_moment_muB": 1.0, "highest_filled_and_lowest_empty_level_at_the_sampled_k_points_from_the_vacuum_eV": {"r²SCAN+rVV10": [-5.13, -3.83], "HSE06+D3(BJ)": [-5.45, -3.51]}, "atoms_around_the_adatom_A": "Cu 0.00 0.00 0.00; N -1.75 -0.86 -0.31; N 1.93 -0.48 -0.30; Si 1.20 -1.95 -0.46; N -0.26 2.47 -0.29; Si -2.63 0.58 -0.23; N 0.18 -2.17 -1.81; Si -1.54 -1.82 -1.69; Si 1.32 2.72 -0.54; Si 2.62 0.21 -1.70; N -2.35 1.42 -1.76; N 2.03 1.85 -1.80; Si -1.24 2.73 -1.68; N 2.10 -0.61 -3.19; N -1.99 -1.00 -3.19; Si 1.12 -2.05 -3.24; N 2.13 -3.38 -0.04"}, "saddle of the hop": {"energy_over_the_lowest_site_eV": 0.713, "nearest_neighbours_A": "1 N at 1.89, 1 Si at 2.26", "height_over_the_clean_slab's_outermost_atom_A": 0.73, "most_displaced_atom_of_the_slab": "Si, by 0.29 Å", "adatom's_Bader_charge_e": 0.38, "adatom's_Hirshfeld_moment_muB": 0.27, "cell's_moment_muB": 1.0, "highest_filled_and_lowest_empty_level_at_the_sampled_k_points_from_the_vacuum_eV": {"r²SCAN+rVV10": [-5.14, -4.07], "HSE06+D3(BJ)": [-5.49, -3.73]}, "adatom's_rough_share_of_the_motion_along_the_path": 0.85, "atoms_around_the_adatom_A": "Cu 0.00 0.00 0.00; N -1.58 -0.37 -0.97; Si 1.59 -1.28 -0.97; N 2.57 0.04 -0.97; Si -2.36 1.06 -1.19; N 0.62 -1.45 -2.44; Si -1.09 -1.23 -2.40; N 0.14 3.32 -0.94; N -1.88 2.05 -2.46; N 2.56 -2.78 -0.72; Si 3.06 0.82 -2.36; Si 1.72 3.36 -1.20; N -1.82 -2.79 -2.39; N -1.56 -0.37 -3.88"}, "other site 1": {"energy_over_the_lowest_site_eV": 0.395, "nearest_neighbours_A": "1 N at 2.10, 1 N at 2.12, 1 Si at 2.32, 1 Si at 2.56", "height_over_the_clean_slab's_outermost_atom_A": 0.58, "most_displaced_atom_of_the_slab": "Si, by 0.37 Å", "adatom's_Bader_charge_e": 0.49, "adatom's_Hirshfeld_moment_muB": 0.37, "cell's_moment_muB": 1.0, "highest_filled_and_lowest_empty_level_at_the_sampled_k_points_from_the_vacuum_eV": {"r²SCAN+rVV10": [-4.9, -3.85]}, "atoms_around_the_adatom_A": "Cu 0.00 0.00 0.00; N 0.57 -1.87 -0.78; N -1.09 1.65 -0.79; Si 1.99 0.90 -0.78; Si -0.62 0.93 -2.30; N 1.08 0.75 -2.33; N -1.37 -0.63 -2.28; Si -0.34 -2.02 -2.23; Si 2.19 -1.99 -1.02; N 3.06 -0.60 -0.59; Si -1.84 3.07 -1.02; N 2.99 2.20 -0.80; Si -3.08 -0.83 -2.22; N -3.53 -1.63 -0.81"}}, "in_the_other_searches": {"PBEsol": {"lowest site": {"nearest_neighbours_A": "1 N at 1.98, 1 N at 2.01, 1 N at 2.30, 1 Si at 2.40, 1 Si at 2.66", "size_of_the_adatom's_moment_muB": 0.04}, "saddle of the easiest hop": {"nearest_neighbours_A": "1 N at 1.87, 1 Si at 2.25", "size_of_the_adatom's_moment_muB": 0.25}}}, "clean_surface": {"band_edges_on_a_Γ_centred_3x3_mesh_from_the_vacuum_eV": {"r²SCAN+rVV10": [-6.19, -3.34], "HSE06+D3(BJ)": [-6.75, -3.02]}, "the_same_at_the_k_points_of_the_adatom's_runs,_which_can_miss_the_edges": {"r²SCAN+rVV10": [-6.19, -3.35], "HSE06+D3(BJ)": [-6.75, -3.03]}}, "free_atom": {"moment_muB": {"r²SCAN+rVV10": 1.0, "rev-vdW-DF2": 1.0, "PBEsol": 1.0, "HSE06+D3(BJ)": 1.0}}, "run_times": ["r²SCAN+rVV10 relaxation of a clean slab (123 atoms): 97 s on 16 vCPUs (AMD EPYC).", "search for sites and paths on the learned potential PET-MAD-S v1.6.0 (124 atoms): 838 s on 16 vCPUs (AMD EPYC).", "r²SCAN+rVV10 single points that steer the search in the DFT code, 14 runs (124 atoms): 37 to 313 s each on 16 vCPUs (AMD EPYC, Intel Xeon, Intel Xeon Platinum 8488C).", "search for sites and paths on the learned potential PET-OMat-S v1.0.0, corrected to the DFT points so far, 16 runs (124 atoms): 398 to 3,729 s each on 16 vCPUs (AMD EPYC, Intel Xeon).", "r²SCAN+rVV10 points that settle a minimum, and its search for lower states, in the DFT code, 3 runs (124 atoms): 213 to 882 s each on 16 vCPUs (AMD EPYC).", "r²SCAN+rVV10 points that settle a saddle, and its search for lower states, in the DFT code, 9 runs (124 atoms): 168 to 1,477 s each on 16 vCPUs (AMD EPYC).", "r²SCAN+rVV10 single point of a clean slab, with the search for lower states, in the DFT code (123 atoms): 93 s on 16 vCPUs (AMD EPYC).", "r²SCAN+rVV10 states of a free atom in the DFT code (1 atoms): 30 s on 8 vCPUs (AMD EPYC).", "r²SCAN+rVV10 single point of a clean slab, for its band edges, in the DFT code (123 atoms): 9 s on one H200.", "r²SCAN+rVV10 single points for the adatom's vibrations in the DFT code, 2 runs (124 atoms): 459 to 579 s each on 16 vCPUs (Intel Xeon).", "rev-vdW-DF2 relaxation of a clean slab, 2 runs (123 atoms): 43 to 146 s each on 16 vCPUs (AMD EPYC).", "rev-vdW-DF2 single point of a clean slab, with the search for lower states, in the DFT code (123 atoms): 86 s on 16 vCPUs (AMD EPYC).", "rev-vdW-DF2 states of a free atom in the DFT code (1 atoms): 20 s on 8 vCPUs (AMD EPYC).", "rev-vdW-DF2 points that settle a minimum, and its search for lower states, in the DFT code (124 atoms): 578 s on 16 vCPUs (AMD EPYC).", "rev-vdW-DF2 points that settle a saddle, and its search for lower states, in the DFT code (124 atoms): 426 s on 16 vCPUs (Intel Xeon 6975P-C).", "PBEsol relaxation of a clean slab, 2 runs (123 atoms): 29 to 96 s each on 16 vCPUs (AMD EPYC).", "PBEsol single point of a clean slab, with the search for lower states, in the DFT code (123 atoms): 79 s on 16 vCPUs (AMD EPYC).", "PBEsol states of a free atom in the DFT code (1 atoms): 11 s on 8 vCPUs (AMD EPYC).", "PBEsol points that settle a minimum, and its search for lower states, in the DFT code, 2 runs (124 atoms): 388 to 849 s each on 16 vCPUs (AMD EPYC, Intel Xeon).", "PBEsol points that settle a saddle, and its search for lower states, in the DFT code, 7 runs (124 atoms): 228 to 2,104 s each on 16 vCPUs (AMD EPYC, Intel Xeon, Intel Xeon 6975P-C).", "PBEsol single points that steer the search in the DFT code, 8 runs (124 atoms): 37 to 184 s each on 16 vCPUs (AMD EPYC, Intel Xeon, Intel Xeon 6975P-C).", "HSE06+D3(BJ) single point of a clean slab, with the search for lower states, in the DFT code (123 atoms): 34 s on one H100.", "HSE06+D3(BJ) states of a free atom in the DFT code (1 atoms): 29 s on 8 vCPUs (AMD EPYC).", "HSE06+D3(BJ) single point of a clean slab, for its band edges, in the DFT code (123 atoms): 9 s on one H100.", "HSE06+D3(BJ) single points, with the search for lower states, in the DFT code (124 atoms): 2,534 s on 32 vCPUs (AMD EPYC)."]}